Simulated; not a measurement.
{"formula": "Ta2C", "space_group": "Pnma", "property": "surface energy and work function", "of": {"face": "(1 0 0)", "termination": "Ta, with C at 0.89 Å beneath it as cut"}, "method": {"name": "r²SCAN on a slab", "program": "dft", "known_error": "In our r²SCAN tests, work functions were 0.2 eV too low on average and up to 0.7 (37 faces of 16 crystals), and five elements' mean surface energies within 21% of measurement; compounds' are untested."}, "notes": ["The surface stress is rough: in our test on one face of a metal, it went from 0.8 to 1.9 N/m with the mesh and the thickness.", "The cut breaks 52.8 Ta–Ta (3.07 to 3.13 Å) and 13.2 Ta–C (2.24 Å) bonds per nm², for the two new faces together.", "The slab is bare and stoichiometric. A learned potential (PET-OMat) chose its cut and starting positions, from which r²SCAN relaxed it. A reconstruction may have been missed, and no other thickness was tried.", "The values leave out spin–orbit coupling."], "values": {"surface_energy_J_per_m2": 3.88, "work_function_eV": 3.7, "tensile_surface_stress_averaged_over_directions_N_per_m": 2.0, "outer_atoms_move_out_from_slab_middle_A": {"Ta": -0.19}}, "structure": {"cell": {"a": 10.912, "b": 3.072, "c": 4.934}, "sites": [["Ta", "4c", 0.0456, 0.25, 0.2501], ["Ta", "4c", 0.2043, 0.25, 0.7357], ["C", "4c", 0.3772, 0.25, 0.4908]], "relaxed_in": "r²SCAN", "starting_structure": "a calculated one from the Alexandria database", "slab": {"atoms": 12, "thickness_A": 10.9, "surface_cell": {"a": 3.07, "b": 4.93, "gamma": 90.0}}}, "ground_state": {"method": "r²SCAN", "program": "dft", "energy_above_hull_meV_per_atom": 10, "magnetic_order": "none"}, "notes_on_the_results": {"notes": ["Another cut of this face gives 3.9 J/m².", "The remaining notes are on the crystal's structure and ground state.", "The crystal lies 10 meV per atom above another structure of this formula, a measured one (COD 8101059) in space group P-3m1."]}, "run_times": {"this_property": ["The learned potential PET-OMat, first guess at the structure, which DFT may not use (12 atoms): 13 s on 4 vCPUs (AMD EPYC).", "The learned potential PET-OMat, screening and relaxations of candidate slabs, 4 runs (at most 112 atoms): from 23 s (1 face) to 2.3 min (14 faces) on 16 vCPUs (Intel Xeon), summing to 4.2 min.", "r²SCAN relaxation in a fixed cell, 4 runs (cell with vacuum): from 16 s (12 atoms, 96 k-points, 6 steps) to 1.9 min (36 atoms, 48 k-points, 7 steps) on 16 vCPUs (AMD EPYC), summing to 3.5 min.", "r²SCAN single point, 6 runs: from 12 s (12 atoms, 198 k-points, cell with vacuum) to 92 s (36 atoms, 90 k-points, cell with vacuum) on 16 vCPUs (AMD EPYC), summing to 3.7 min.", "r²SCAN single point (12 atoms, 198 k-points, cell with vacuum): 44 s on 4 vCPUs (AMD EPYC).", "Together these used 3.1 vCPU-hours.", "These runs were for 4 cuts of its faces together."]}}